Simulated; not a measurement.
{"material": "amorphous Si₉₃Al₇ oxide", "family": "silicate glasses and oxynitrides", "design": {"base": "Si", "second": "Al", "second_percent": 7, "third": null, "third_percent": 0, "fourth": null, "fourth_percent": 0, "nitrogen": 0}, "nominal_atomic_percent": {"Al": 2.36, "O": 66.27, "Si": 31.37}, "method": "One cell of this glass, which learned potentials quenched from the melt and DFT then relaxed. One cell's values scatter about the glass's. Springs kept the hot anions from pairing. So fast a quench leaves more disorder than a real glass has, and the composition may really crystallise or unmix. VASP then calculated the cells in r²SCAN+rVV10 at one k-point, without spin. A cell counts as relaxed if no force is over 0.15 eV/Å. A learned potential proposes how the ions follow a strain or a field, and directions in which it slides are pinned. That can leave one cell's modulus a fifth too high. The moduli are Voigt's averages, an upper bound. Neighbours are counted within 1.32 times the cation's usual distance to its three nearest anions, and their means are over the cations. The mean bond length averages each kind of bond's median. The formation energy is from the elements' crystals and molecules, whose runs had their own cutoff and k-meshes, with no correction. The electrons' responses are plain r²SCAN's. The spectrum is of independent electrons on a finer mesh, with the empty bands raised by HSE06's shift. Tauc's line is fitted where α is 30,000 to 200,000 per cm, and no gap is given where it ends well below the cells' lowest transitions. The index is at 633 nm, from ε∞ in a finite field, with that spectrum's dispersion.", "check_against_measurements": {"summary": "Against measurements on dense films and bulk glasses of oxides and oxynitrides, this method's mean error, and its root-mean-square error in a change, were: density 1% low and 5% (45 cases); Young's modulus 18% low and 21% (29 cases); index 1% high and 3% (34 cases); dielectric constant κ 3% low and 37% (76 cases); Tauc gap 13% low and 23% (31 cases, and 1 with no value). Over amorphous materials of all sorts, they were 1% high and 2% for 50 bond lengths, and 1% high and 13% for 53 coordination numbers. No formation energy or thermal conductivity was compared.", "properties": {"density": {"bar": "met", "least_change_taken_as_resolved": "12%"}, "Young's modulus": {"bar": "missed, with an error in a change of 21% (23% among films), against a bar of 11% and 64% for predicting no change", "least_change_taken_as_resolved": "26%"}, "refractive index": {"bar": "missed, with an error in a change of 4.1% among films, against a bar of 3.5% and 19% for predicting no change", "least_change_taken_as_resolved": "7%"}, "dielectric constant κ": {"bar": "missed, with an error in a change of 37% (45% among films), against a bar of 15% and 90% for predicting no change", "least_change_taken_as_resolved": "45%"}, "Tauc gap": {"bar": "missed, with an error in a change of 23%, against a bar of 9% and 39% for predicting no change", "least_change_taken_as_resolved": "26%"}, "mean bond length": {"bar": "missed, with an error in a change of 2.7% among films, against a bar of 2% and 22% for predicting no change", "least_change_taken_as_resolved": "4%"}, "mean coordination number": {"bar": "missed, with an error in a change of 13% (15% among films), against a bar of 10% and 69% for predicting no change", "least_change_taken_as_resolved": "17%"}}}, "atoms_in_the_cell": {"Al": 2, "O": 67, "Si": 32}, "density_g_per_cm3": 2.192, "youngs_modulus_gpa": 70.417, "mean_coordination": 3.971, "mean_bond_length_angstrom": 1.623, "formation_energy_ev_per_atom": -2.95, "bulk_modulus_gpa": 46.427, "shear_modulus_gpa": 28.23, "failures": [], "structure_from_the_learned_potential": {"cubic_cell_side_angstrom": 11.534, "positions_angstrom": {"Al": [[9.481, 5.071, 11.31], [8.222, 0.275, 3.157]], "O": [[3.559, 1.527, 0.013], [0.866, 9.709, 11.089], [2.389, 9.682, 4.663], [4.058, 5.861, 9.729], [2.783, 7.04, 4.29], [11.052, 2.467, 5.401], [4.71, 2.014, 6.98], [11.223, 4.754, 0.813], [6.374, 6.882, 1.44], [6.314, 3.847, 3.361], [6.538, 0.392, 3.044], [3.912, 7.665, 2.071], [4.097, 5.241, 3.11], [11.082, 3.31, 3.012], [9.379, 4.284, 6.78], [9.875, 9.289, 10.871], [7.069, 4.965, 5.698], [2.161, 2.694, 6.15], [3.272, 10.632, 11.072], [4.091, 2.937, 2.054], [0.338, 1.946, 7.815], [9.805, 8.519, 4.217], [10.533, 6.105, 5.177], [1.323, 0.457, 9.8], [0.563, 7.791, 3.481], [7.88, 5.84, 8.119], [3.716, 7.839, 7.792], [8.043, 1.382, 11.107], [8.777, 8.364, 8.665], [2.363, 9.82, 8.821], [4.854, 8.321, 11.353], [10.353, 2.211, 0.775], [5.042, 3.284, 9.225], [1.907, 5.994, 1.773], [9.449, 1.276, 3.696], [9.474, 6.382, 10.223], [7.092, 3.245, 7.602], [4.221, 3.061, 4.655], [5.939, 9.388, 2.057], [0.723, 3.021, 10.201], [4.71, 5.333, 7.511], [8.582, 10.241, 2.755], [0.4, 4.481, 6.81], [2.965, 3.962, 11.341], [10.405, 6.496, 7.758], [8.855, 7.774, 1.862], [8.067, 10.834, 9.592], [8.442, 5.277, 1.102], [3.981, 10.211, 6.741], [1.458, 2.664, 1.4], [0.621, 8.086, 5.821], [4.312, 11.364, 1.827], [6.412, 1.107, 8.872], [2.544, 4.043, 8.732], [10.822, 9.478, 1.76], [5.043, 9.717, 9.123], [7.236, 8.824, 10.745], [8.815, 3.687, 4.224], [10.366, 1.261, 9.864], [4.88, 10.303, 4.243], [1.26, 5.645, 10.591], [5.815, 0.026, 11.166], [3.299, 0.62, 5.174], [0.001, 7.391, 0.439], [5.977, 7.384, 9.021], [7.777, 6.045, 3.494], [9.268, 3.624, 10.42]], "Si": [[7.864, 6.495, 1.944], [10.077, 2.686, 4.122], [7.068, 0.441, 10.19], [3.772, 9.436, 8.127], [5.456, 10.752, 2.8], [11.011, 7.58, 4.719], [1.922, 10.544, 10.205], [5.301, 8.072, 1.359], [7.5, 4.618, 4.178], [4.699, 3.766, 3.302], [4.094, 4.501, 8.815], [3.63, 10.581, 5.21], [5.826, 2.39, 8.114], [11.452, 3.176, 1.472], [9.11, 6.759, 8.718], [0.607, 2.888, 6.527], [0.812, 6.03, 0.575], [4.297, 0.114, 0.238], [3.128, 6.467, 2.797], [9.476, 2.128, 10.909], [0.325, 1.649, 9.387], [8.562, 9.329, 9.954], [11.159, 8.966, 0.263], [1.721, 8.222, 4.591], [4.651, 6.701, 8.434], [3.604, 2.092, 5.768], [9.543, 8.999, 2.663], [5.789, 8.604, 10.076], [7.813, 4.592, 7.085], [10.59, 5.354, 6.636], [3.014, 2.761, 0.88], [1.843, 4.191, 10.185]]}}, "structure_relaxed_by_dft": {"cubic_cell_side_angstrom": 11.532, "positions_angstrom": {"Al": [[9.486, 5.069, 11.311], [8.211, 0.294, 3.15]], "O": [[3.567, 1.525, 0.01], [0.859, 9.698, 11.075], [2.386, 9.679, 4.656], [4.051, 5.866, 9.728], [2.78, 7.038, 4.29], [11.055, 2.478, 5.404], [4.71, 2.012, 6.985], [11.218, 4.75, 0.812], [6.375, 6.874, 1.424], [6.325, 3.849, 3.354], [6.529, 0.391, 3.036], [3.913, 7.656, 2.071], [4.098, 5.235, 3.124], [11.09, 3.311, 3.014], [9.382, 4.279, 6.785], [9.862, 9.278, 10.883], [7.073, 4.962, 5.699], [2.17, 2.692, 6.148], [3.264, 10.623, 11.075], [4.101, 2.939, 2.049], [0.344, 1.959, 7.819], [9.794, 8.518, 4.213], [10.532, 6.095, 5.162], [1.322, 0.462, 9.807], [0.559, 7.785, 3.469], [7.881, 5.835, 8.125], [3.707, 7.838, 7.786], [8.038, 1.376, 11.118], [8.775, 8.36, 8.667], [2.362, 9.828, 8.815], [4.846, 8.316, 11.344], [10.35, 2.21, 0.778], [5.036, 3.284, 9.233], [1.908, 5.977, 1.778], [9.43, 1.292, 3.704], [9.489, 6.38, 10.222], [7.089, 3.244, 7.61], [4.236, 3.053, 4.652], [5.942, 9.379, 2.049], [0.715, 3.021, 10.209], [4.707, 5.327, 7.508], [8.588, 10.264, 2.755], [0.412, 4.489, 6.808], [2.973, 3.961, 11.33], [10.4, 6.5, 7.744], [8.848, 7.785, 1.859], [8.061, 10.828, 9.598], [8.456, 5.279, 1.11], [3.979, 10.206, 6.732], [1.464, 2.669, 1.393], [0.611, 8.084, 5.812], [4.298, 11.346, 1.83], [6.41, 1.109, 8.882], [2.538, 4.04, 8.73], [10.824, 9.485, 1.764], [5.04, 9.717, 9.115], [7.23, 8.813, 10.743], [8.83, 3.714, 4.218], [10.357, 1.264, 9.862], [4.885, 10.284, 4.241], [1.258, 5.643, 10.593], [5.81, 0.009, 11.169], [3.309, 0.62, 5.165], [11.528, 7.387, 0.454], [5.973, 7.381, 9.011], [7.77, 6.061, 3.496], [9.257, 3.625, 10.422]], "Si": [[7.864, 6.5, 1.941], [10.08, 2.697, 4.126], [7.063, 0.436, 10.199], [3.767, 9.436, 8.12], [5.453, 10.739, 2.795], [11.001, 7.575, 4.708], [1.917, 10.542, 10.203], [5.298, 8.063, 1.352], [7.504, 4.628, 4.175], [4.71, 3.762, 3.3], [4.088, 4.501, 8.817], [3.631, 10.576, 5.202], [5.823, 2.39, 8.122], [11.453, 3.175, 1.471], [9.114, 6.756, 8.717], [0.619, 2.895, 6.529], [0.812, 6.028, 0.581], [4.291, 0.106, 0.24], [3.13, 6.458, 2.799], [9.468, 2.128, 10.911], [0.322, 1.651, 9.39], [8.557, 9.324, 9.957], [11.155, 8.963, 0.267], [1.716, 8.219, 4.585], [4.644, 6.7, 8.425], [3.613, 2.09, 5.766], [9.536, 9.009, 2.66], [5.783, 8.601, 10.069], [7.813, 4.587, 7.089], [10.592, 5.353, 6.627], [3.024, 2.761, 0.874], [1.837, 4.188, 10.185]]}}, "run_times": ["melt and quench on the learned potential PET-MAD-S 1.6 (with VASP's single points, to correct its pressure), 6 runs (98 to 101 atoms): 4,573 to 7,019 s each on 4 vCPUs (AMD EPYC).", "r²SCAN+rVV10 relaxation in VASP, 6 runs (98 to 101 atoms): 194 to 429 s each on 16 vCPUs (AMD EPYC, Intel Xeon).", "r²SCAN response to a field in VASP, 4 runs (98 to 101 atoms): 795 to 1,609 s each on 16 vCPUs (AMD EPYC).", "r²SCAN+rVV10 force constants in VASP, 4 runs (98 to 101 atoms): 431 to 676 s each on 16 vCPUs (AMD EPYC, Intel Xeon).", "r²SCAN+rVV10 elastic constants in VASP, 6 runs (98 to 101 atoms): 704 to 1,877 s each on 16 vCPUs (AMD EPYC).", "HSE06 levels in VASP, 4 runs (98 to 101 atoms): 101 to 194 s each on 16 vCPUs (AMD EPYC, Intel Xeon).", "r²SCAN optical spectrum in VASP, 4 runs (98 to 101 atoms): 331 to 702 s each on 16 vCPUs (AMD EPYC, Intel Xeon).", "r²SCAN response to a field in VASP (again, by damped steps, as the Born charges had missed their sum rule), 3 runs (98 to 100 atoms): 1,915 to 2,421 s each on 16 vCPUs (AMD EPYC)."]}